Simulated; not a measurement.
{"fragment": "Al(CH3CH(CH2)CH3)2(iPr-amd)", "formula": "AlC16H35N2", "abbreviations": {"CH3CH(CH2)CH3": "isobutyl, C4H9", "iPr-amd": "N,N'-diisopropylacetamidinate, C8H17N2"}, "face": "θ-CuAl₂(101)", "about": "Part of a network of reactions for the thermal atomic layer deposition of CuAl2 on itself. The slab was cut from the crystal at rev-vdW-DF2's lattice (a = 6.044, c = 4.870 Å), and is 6.3 Å thick, with its lowest 42% of atoms held and Al and Cu outermost. In rev-vdW-DF2 its surface energy is 20% above that of the lowest face that was tried, (001), at chemical potentials midway between those of the film's equilibria with its two neighbouring solids. In rev-vdW-DF2's tests of this slab with Cl, CO and an adatom, a finer k-mesh than the energies' moved an energy of adsorption by up to 0.03 eV (2.5%), a wider cell (where the site was the same) by 0.01 eV (1.1%), and more held layers by 0.11 eV (10.4%), where the percentages are of those energies' mean size. By rev-vdW-DF2's static energies this ending would take up more Al even at the film's Al-poor limit, so a lone fragment here binds to a face that would probably be partly covered. The film is taken to be this form of the crystal, though it may grow in another, or be amorphous.", "method": "Plane-wave PAW DFT. rev-vdW-DF2 made the structures and vibrations, from starts that learned potentials proposed, and r²SCAN+rVV10, optB88-vdW and RPBE are single points on those structures. optB88-vdW is close kin to rev-vdW-DF2, so their agreement shows little, and RPBE has no dispersion, so it binds large fragments too weakly. A star marks what is adsorbed. Each fragment is alone in its cell on a clean face, where a film that grows is crowded and rough. Energies are electronic, with no zero-point energy unless they say so. The slab is Al64Cu32, with its lowest 40 atoms held, in a cell of 1.88 nm² by 27.5 Å, with a dipole correction. Its k-mesh is 2×2 shifted for structures and 2×2 shifted for energies, which are extrapolated from a Gaussian smearing of 0.2 eV. Each energy had a search for lower electronic states. rev-vdW-DF2's also tested for a magnet, and the other methods have spin only where it found one. Free molecules and solids were relaxed in rev-vdW-DF2 too, in cells and meshes of their own, and each method has one cutoff for them and the slab. Atoms count as bonded within 1.22 times the sum of their covalent radii plus 0.1 Å, and hollows of different stacking aren't told apart. Wavenumbers are with the slab held still, so by the reduced mass the stretch of a bond to one of its atoms is too low, by up to about half where that atom is much the lighter.", "search": "The learned potential PET-MAD relaxed 112 starts, which were made by docking it at random sites. It then tried 96 changes to the lowest. Another learned potential relaxed 144 more starts. DFT relaxed 6 of the proposed structures. Its state came from none of those searches' starts, but from a second search or a saddle's descent.", "known_errors": ["Against 9 binding energies of H, O and small molecules on Ru, Rh and Ir, derived from measurements, the mean absolute error was 0.33 eV (29% of the mean size) in rev-vdW-DF2, 0.49 (43%) in r²SCAN+rVV10, 0.33 (29%) in optB88-vdW and 0.29 (25%) in RPBE. In rev-vdW-DF2, all of them were too strong. RPBE's error is mostly that of NH₃ and two alkanes, which it binds too weakly or not at all. In rev-vdW-DF2, 7 differences between them of over 0.2 eV (0.61 on average) were 25% off, and 100% had the right sign. So rev-vdW-DF2 missed our pass mark (0.2 eV and 25%, with differences under 50% off and 85% right in sign). Trends between faces are barely tested. No measured case had a halogen, a precursor or a large ligand, or was on Mo or a compound.", "In all 26 whole reactions that were checked against tabulated enthalpies (of metal halides, carbonyls and RuO₄), all four methods put the way from the gaseous precursor to the film too far uphill, by a mean 1.6 to 1.9 eV a molecule (47% to 57% of the mean size). Their spread doesn't show this error, and how it's shared among the steps is unknown.", "A random 75 early fragments were searched again, about three times as hard and from another seed. In rev-vdW-DF2 that found a state over 0.1 eV lower (3% of a mean formation energy) in 6 of them, by at most 0.8 eV. The larger ones among them had had about 50 to 65 starts on PET-MAD, where later ones have 112."], "first_starts_that_became_something_else_on_PET-MAD": {"Al(CH3CH(CH2)CH3)(iPr-amd)* + CH3CH(CH2)CH3*": 13}, "adsorption_energy_eV": {"reaction": "Al(CH3CH(CH2)CH3)2(iPr-amd)(g) → Al(CH3CH(CH2)CH3)2(iPr-amd)*", "rev-vdW-DF2": -1.16, "r²SCAN+rVV10": -1.27, "optB88-vdW": -1.38, "RPBE": 1.25, "range": "2.63 eV, 208% of their mean size (0.22 eV without RPBE)", "signs": "differ, but only by RPBE's"}, "formation_energy_eV": {"reaction": "Al(solid) + 16 CH4(g) + 2 NH3(g) → Al(CH3CH(CH2)CH3)2(iPr-amd)* + 17.5 H2(g)", "rev-vdW-DF2": 9.34, "r²SCAN+rVV10": 10.74, "optB88-vdW": 8.74, "RPBE": 15.06, "range": "6.32 eV, 58% of their mean size (2.00 eV without RPBE)", "signs": "agree"}, "desorption": {"about": "Whole, by detailed balance with an ideal gas, assuming that every collision sticks with no barrier, on 15 sites a nm². It may react sooner. The adsorbate's atoms vibrate harmonically on a rigid slab, with imaginary modes and those under 50 cm⁻¹ raised to that, which understates the entropy of what is loosely bound.", "°C": [200, 300, 400], "rev-vdW-DF2_zero_point_change_on_adsorbing_eV": 0.02, "free_energy_of_adsorption_at_10_Pa_eV": {"rev-vdW-DF2": [0.49, 0.83, 1.16], "r²SCAN+rVV10": [0.38, 0.72, 1.05], "optB88-vdW": [0.27, 0.61, 0.94]}, "log10_rate_constant_per_s": {"rev-vdW-DF2": [8.9, 10.9, 12.3], "r²SCAN+rVV10": [7.7, 10.0, 11.5], "optB88-vdW": [6.6, 9.0, 10.7], "range": [2.3, 1.9, 1.6]}, "unbound_at_this_structure_or_too_weakly_bound_for_a_rate_in": ["RPBE"]}, "in_rev-vdW-DF2": {"bonded": "Al to 1 Al and 1 Cu; C to 1 Al; N to 1 Al (×2)", "bonds_to_the_slab_Å": {"Al1–Cu(s)": [2.51], "Al1–Al(s)": [3.02], "C32–Al(s)": [2.5], "N33–Al(s)": [2.12], "N44–Al(s)": [2.01]}, "own_bonds_Å": {"Al1–C2": 2.02, "C2–C5": 1.54, "C5–C7": 1.53, "C5–C11": 1.53, "Al1–C15": 2.01, "C15–C18": 1.54, "C18–C20": 1.53, "C18–C24": 1.53, "C28–C32": 1.5, "Al1–N33": 2.11, "C32–N33": 1.39, "N33–C34": 1.5, "C34–C36": 1.53, "C34–C40": 1.53, "C32–N44": 1.31, "N44–C45": 1.47, "C45–C47": 1.53, "C45–C51": 1.53}, "bader_charge_e": -0.46, "bader_charges_e": {"Al1": 2.11, "C2": -0.65, "C5": 0.08, "C7": 0.02, "C11": 0.02, "C15": -0.64, "C18": 0.08, "C20": 0.03, "C24": 0.01, "C28": 0.02, "C32": 0.96, "N33": -1.43, "C34": 0.32, "C36": 0.0, "C40": 0.02, "N44": -1.35, "C45": 0.33, "C47": 0.02, "C51": 0.01}, "work_function_eV": {"clean": 4.58, "with_it": 3.79}, "d_band_centre_of_the_bonded_atoms_when_clean_eV": -3.3, "largest_move_of_a_slab_atom_Å": 0.56, "wavenumbers_cm-1": "36 41 53 55 59 63 74 82 88 94 99 106 118 123 124 133 137 146 157 172 188 195 210 223 231 240 244 251 253 254 263 279 292 303 325 333 349 359 372 384 398 413 414 425 432 509 573 584 593 617 630 645 680 766 785 808 810 858 890 893 903 904 907 924 929 932 936 936 943 974 994 1010 1015 1028 1040 1043 1105 1117 1118 1121 1128 1133 1146 1151 1154 1175 1179 1187 1264 1288 1294 1299 1302 1305 1310 1335 1337 1343 1343 1348 1351 1357 1360 1364 1370 1374 1379 1393 1413 1420 1422 1423 1426 1428 1430 1433 1434 1440 1443 1444 1445 1447 1451 1452 1452 1459 1562 2796 2827 2836 2858 2871 2891 2905 2913 2917 2919 2919 2920 2939 2944 2953 2962 2964 2968 2976 2978 2982 2984 2985 2992 2993 3002 3003 3008 3011 3012 3015 3017 3034 3038 3095", "poses_and_their_eV_above_it_on_the_structures_mesh": [["Al to 1 Al and 1 Cu; C to 1 Al; N to 1 Al (×2)", 0.0], ["Al to 1 Al and 1 Cu; C to 1 Al; N to 1 Al (×2)", 0.08], ["no bond to the slab", 0.16], ["no bond to the slab", 0.18], ["Al to 1 Cu; N to 1 Al", 0.21], ["no bond to the slab", 0.25]], "structure_Å": "Al1 0.00 0.00 2.17; C2 -1.92 0.58 2.37; H3 -2.56 -0.31 2.22; H4 -2.12 1.22 1.48; C5 -2.37 1.35 3.63; H6 -1.80 0.97 4.51; C7 -2.07 2.84 3.50; H8 -2.67 3.28 2.68; H9 -1.01 3.03 3.27; H10 -2.32 3.39 4.42; C11 -3.86 1.13 3.93; H12 -4.47 1.53 3.10; H13 -4.17 1.65 4.85; H14 -4.10 0.07 4.04; C15 1.19 0.70 3.62; H16 0.55 0.61 4.52; H17 2.07 0.05 3.82; C18 1.68 2.16 3.48; H19 1.00 2.71 2.79; C20 1.66 2.91 4.82; H21 0.65 2.92 5.25; H22 2.33 2.42 5.54; H23 1.99 3.95 4.70; C24 3.07 2.21 2.86; H25 3.40 3.25 2.67; H26 3.82 1.74 3.53; H27 3.11 1.67 1.90; C28 1.33 -2.65 4.54; H29 0.87 -3.61 4.82; H30 0.78 -1.85 5.05; H31 2.36 -2.65 4.88; C32 1.23 -2.45 3.05; N33 0.05 -2.10 2.41; C34 -1.24 -2.73 2.84; H35 -1.95 -2.41 2.05; C36 -1.16 -4.26 2.77; H37 -2.16 -4.69 2.92; H38 -0.78 -4.60 1.80; H39 -0.51 -4.67 3.55; C40 -1.80 -2.27 4.18; H41 -1.35 -2.80 5.03; H42 -1.67 -1.19 4.34; H43 -2.88 -2.48 4.21; N44 2.21 -2.55 2.19; C45 3.63 -2.81 2.49; H46 4.10 -2.85 1.49; C47 4.32 -1.68 3.25; H48 3.98 -1.58 4.29; H49 4.16 -0.72 2.74; H50 5.40 -1.87 3.26; C51 3.84 -4.19 3.12; H52 3.53 -4.25 4.17; H53 4.92 -4.44 3.08; H54 3.30 -4.96 2.55; Cu(s) 0.68 0.03 -0.25; Al(s) 1.05 -2.34 0.56"}, "run_times": ["a search for a fragment's poses with the learned potential PET-MAD (150 atoms): 2,271 s on 16 vCPUs (Intel Xeon).", "relaxations with a learned potential, and not DFT (150 atoms): 56 s on one shared H100.", "rev-vdW-DF2 relaxation of a slab, 7 runs (96 to 150 atoms): 142 to 990 s each on 16 vCPUs (AMD EPYC, Intel Xeon).", "rev-vdW-DF2 single point on a slab, with a search for lower electronic states, 3 runs (96 to 150 atoms): 43 to 376 s each on 16 vCPUs (AMD EPYC, Intel Xeon).", "r²SCAN+rVV10 single point on a slab, with a search for lower electronic states, 2 runs (96 to 150 atoms): 154 to 328 s each on 16 vCPUs (AMD EPYC, Intel Xeon).", "optB88-vdW single point on a slab, with a search for lower electronic states, 2 runs (96 to 150 atoms): 51 to 126 s each on 16 vCPUs (Intel Xeon).", "RPBE single point on a slab, with a search for lower electronic states, 2 runs (96 to 150 atoms): 25 to 63 s each on 16 vCPUs (AMD EPYC).", "rev-vdW-DF2 force constants of an adsorbate by finite differences in the DFT code, 9 runs (150 atoms): 898 to 2,173 s each on 16 vCPUs (AMD EPYC, Intel Xeon)."]}